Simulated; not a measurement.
{"formula": "LiCoF4", "space_group": "P2_1/c", "property": "surface energy and band edges", "of": {"face": "(0 1 0)", "termination": "F, with F at 0.10 Å and LiCo at 0.97 Å beneath it as cut"}, "method": {"name": "r²SCAN+U (U = 2.3 eV on Co) on a slab", "program": "dft", "known_error": "Magnets with a gap are untested, and on ten faces of other crystals ionisation energies were on average 0.8 eV too low in r²SCAN and 0.4 eV off in HSE06, and up to 1.7 and 1.1 too low. No slab in those tests had a U."}, "notes": ["The slab was started in the crystal's magnetic order, and no other was tried at the face.", "The band edges are the crystal's own, and leave out the face's states in the gap.", "The moments are sizes, for each element's outermost atoms, however deep those lie. Each is within a sphere whose radius is about 0.4 of its atom's shortest bond, so a change in that bond at the face changes the value by that alone.", "The cut breaks 7.3 Co–F (1.97 Å) and 7.3 Li–F (2.04 Å) bonds per nm², for the two new faces together.", "In the slab's middle, the orbitals that have a U started from the crystal's own filling. Near its faces they went on from a thinner slab's, which had started from that too. The free atoms were slightly shaken. The outer ions' other fillings weren't searched, and one may lie lower.", "The slab is bare and stoichiometric. A learned potential (PET-OMat) chose its cut and starting positions, from which r²SCAN+U relaxed it, with its middle held. A reconstruction may have been missed.", "The remaining notes are on the crystal's structure and ground state.", "In our tests on five chlorides and bromides, the gap in r²SCAN with a U was up to 1.5 eV too narrow. We have tested no fluoride, whose gap may be several eV too narrow.", "r²SCAN+U can choose the wrong magnetic order, or give one to a crystal that really has none."], "values": {"surface_energy_J_per_m2": 0.6, "ionisation_energy_eV": 9.86, "electron_affinity_eV": 7.08, "gap_at_face_eV": 2.24, "filled_surface_states_above_valence_top_eV": 0.54, "tensile_surface_stress_averaged_over_directions_N_per_m": 0.3, "outer_atoms_move_out_from_slab_middle_A": {"F": -0.04}, "moment_within_spheres_of_topmost_atoms_μB": {"Co": 3.0}, "their_moment_within_spheres_in_the_crystal_μB": {"Co": 3.09}}, "structure": {"cell": {"a": 5.431, "b": 4.653, "c": 5.567, "beta": 114.67}, "sites": [["Li", "2a", 0, 0, 0], ["Co", "2d", 0.5, 0, 0.5], ["F", "4e", 0.1739, 0.1853, 0.3678], ["F", "4e", 0.3541, 0.7078, 0.6607]], "relaxed_in": "r²SCAN+U (U = 2.3 eV on Co)", "starting_structure": "a measured one from the Crystallography Open Database", "slab": {"atoms": 120, "thickness_A": 23.3, "surface_cell": {"a": 5.57, "b": 9.92, "gamma": 96.0}}}, "ground_state": {"method": "r²SCAN+U", "program": "dft", "energy_above_hull_meV_per_atom": 0, "magnetic_order": "antiferromagnetic"}, "notes_on_the_results": {"notes": ["A calculation of the band edges in HSE06 failed."]}, "run_times": {"this_property": ["The learned potential PET-OMat, first guess at the structure, which DFT may not use (24 atoms): 13 s on 4 vCPUs (AMD EPYC).", "The learned potential PET-OMat, screening and relaxations of candidate slabs, 4 runs: from 1.7 min (at most 96 atoms, 1 face) to 7.5 min (at most 96 atoms, 10 faces) on 16 vCPUs (AMD EPYC), summing to 18 min.", "r²SCAN+U relaxation in a fixed cell, 9 runs (spin-polarised): from 34 s (24 atoms, 50 k-points, 5 steps) to 5.9 min (144 atoms, 6 k-points, cell with vacuum, 7 steps) on 16 vCPUs (AMD EPYC), summing to 20 min.", "r²SCAN+U single point, 12 runs (spin-polarised): from 7 s (24 atoms, 50 k-points) to 3.2 min (120 atoms, 12 k-points, cell with vacuum) on 16 vCPUs (AMD EPYC), summing to 13 min.", "r²SCAN+U single point with band energies, 3 runs (spin-polarised, cell with vacuum): from 3.6 min (96 atoms, 10 k-points, bands at 22 k-points) to 6.8 min (120 atoms, 12 k-points, bands at 22 k-points) on 16 vCPUs (AMD EPYC), summing to 17 min.", "r²SCAN+U single point with band energies (24 atoms, 32 k-points, bands at 1 k-point, spin-polarised): 20 s on 4 vCPUs (AMD EPYC).", "HSE06 single point with band energies (24 atoms, 32 k-points, bands at 3 k-points, spin-polarised): 58 s on 16 vCPUs (AMD EPYC).", "HSE06 single point, with its SCF unconverged, 2 runs (96 atoms, 4 k-points, spin-polarised, cell with vacuum): 18 to 26 min each on 32 vCPUs (AMD EPYC).", "HSE06 single point, with its SCF unconverged, 2 runs (72 atoms, 6 k-points, spin-polarised, cell with vacuum): 14 to 15 min each on 16 vCPUs (AMD EPYC).", "HSE06 single point, unfinished, 2 runs (72 atoms, 6 k-points, spin-polarised, cell with vacuum): 20 h each on 16 vCPUs (AMD EPYC).", "Together these used 690 vCPU-hours.", "These runs were for 3 cuts of its faces together."]}}